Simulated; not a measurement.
{"formula": "LiTaMo2O6", "space_group": "R3", "property": "altermagnetism and spin splitting", "method": {"name": "r²SCAN+U (U = 2.7 eV on Mo)", "program": "our DFT code", "known_error": "Its classing of a given order agreed with a second analysis for all 137 antiferromagnets in our tests, so it is as sure as the calculated order and structure."}, "notes": ["The values leave out spin–orbit coupling.", "The remaining notes are on the crystal's structure and ground state.", "In r²SCAN+U, our DFT code puts Mo₂O₃, of which our lists have no measured sample, 0.2 eV per Mo below a mixture of Mo and MoO₂, with the metal at its fitted energy. VASP, whose U acts on other orbitals, puts it 0.1 eV above. So the energy of a reaction in which trivalent Mo changes its valence is unsure by a few tenths of an eV per Mo, which can bear on the energy above the hull.", "The gap in r²SCAN+U may be too narrow, but a U on Mo or W can also open a gap in a crystal that is really a metal.", "r²SCAN+U can choose the wrong magnetic order, or give one to a crystal that really has none."], "structure": {"cell": {"a": 5.285, "c": 14.717}, "sites": [["Li", "3a", 0, 0, 0], ["Ta", "3a", 0, 0, 0.4573], ["Mo", "3a", 0, 0, 0.2606], ["Mo", "3a", 0, 0, 0.7614], ["O", "9b", 0.0056, 0.3301, 0.5142], ["O", "9b", 0.0062, 0.7132, 0.3605]], "relaxed_in": "r²SCAN+U (U = 2.7 eV on Mo)", "starting_structure": "a calculated one from the Alexandria database"}, "values": {"is_altermagnet": false, "largest_spin_moment_within_a_sphere_μB": 1.75}, "ground_state": {"method": "r²SCAN+U", "program": "our DFT code", "energy_above_hull_meV_per_atom": 55, "magnetic_order": "antiferromagnetic"}, "notes_on_the_results": {"notes": ["In the calculated order, spins are parallel out to 3.91 Å, and opposed in all of the Mo1–Mo2 pairs at 3.92 Å and in none of the Mo1–Mo1 pairs at 5.28 Å. An element's sites are numbered as they come in the structure. The real crystal's pattern can be another.", "It isn't an altermagnet, since a translation takes one spin's atoms to the other's, which makes the two spins' bands the same at every k-point. None of the orders that were searched is one."]}}